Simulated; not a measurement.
{"series": "Permittivity and gap: rutile TiO₂ with n times 1 Ga for Ti and 1 interstitial Li, in the lowest arrangement found, stress-free", "what_changes": "the share", "about": "These values are gathered from the members' own records, and the series may have further members that aren't given here. A pair of members is compared in the methods that have both. The methods disagree on it if two put it in opposite orders, each by more than any stated margin, and it's otherwise too close to tell if one is within that margin. Signs are counted likewise. A percentage is null where the mean size is within the margin. Agreement between methods doesn't show that they're right.", "quantities": [{"quantity": "1000 over the mean static permittivity", "methods_and_checks": [{"for": ["n = 0"], "about": "DFT in VASP at 0 K, in small ordered cells, from structures that the learned potential PET-MAD proposed. Each functional has its own relaxations. A ferroelectric cell's permittivity is that of one frozen domain. So a dopant or strain that makes it more polar can lower it here, and yet raise it at room temperature, by bringing the Curie point nearer. No such permittivity has a check against measurements. Of the checks against measurements that bear on such cells, r²SCAN+rVV10 passed 1 and missed 2, as the members' records say. Undoped rutile TiO₂ is much too soft here. Its permittivity in r²SCAN+rVV10 is about 270 along a and 440 along c, against a measured 90 and 167 at room temperature, and 115 and 251 at 4 K (Samara and Peercy). So it probably turns polar too readily with strain or dopants. In PBEsol even the stress-free crystal distorts, by its vibration at (½, ½, ¼), which the real one doesn't."}, {"for": ["n = 1 in 16 formula units, Ti₁₅GaLiO₃₂", "n = 1 in 8 formula units, Ti₇GaLiO₁₆", "n = 2 in 8 formula units, Ti₆Ga₂Li₂O₁₆"], "about": "DFT in VASP at 0 K, in small ordered cells, from structures that the learned potential PET-MAD proposed. Each functional has its own relaxations. A ferroelectric cell's permittivity is that of one frozen domain. So a dopant or strain that makes it more polar can lower it here, and yet raise it at room temperature, by bringing the Curie point nearer. No such permittivity has a check against measurements. Of the checks against measurements that bear on such cells, r²SCAN+rVV10 passed 1 and missed 3, as the members' records say. It missed the check of changes with doping and alloying. A doped cell is one arrangement in one shape of cell, either of which can decide the sign of a change. Undoped rutile TiO₂ is much too soft here. Its permittivity in r²SCAN+rVV10 is about 270 along a and 440 along c, against a measured 90 and 167 at room temperature, and 115 and 251 at 4 K (Samara and Peercy). So it probably turns polar too readily with strain or dopants. In PBEsol even the stress-free crystal distorts, by its vibration at (½, ½, ¼), which the real one doesn't."}], "members": [{"member": "n = 0", "note": "Its own record lists a doubt.", "r²SCAN+rVV10": 3.1, "PBEsol": 2.1, "LDA": 4.1}, {"member": "n = 1 in 16 formula units, Ti₁₅GaLiO₃₂", "note": "By formal charges, its ions' shifts give a polarisation in µC/cm² of 0.9 in r²SCAN+rVV10, 1 in PBEsol and 1.5 in the LDA. Its own record lists a doubt.", "r²SCAN+rVV10": 9.4, "PBEsol": 8.1, "LDA": 9.6}, {"member": "n = 1 in 8 formula units, Ti₇GaLiO₁₆", "note": "As the cell repeats, its added Ga and Li atoms form endless rows of sites under 4.7 Å apart. Its own record lists a doubt.", "r²SCAN+rVV10": 6.2, "LDA": 9.4}, {"member": "n = 2 in 8 formula units, Ti₆Ga₂Li₂O₁₆", "note": "As the cell repeats, its added Ga and Li atoms form endless sheets of sites under 4.7 Å apart. By formal charges, its ions' shifts give a polarisation in µC/cm² of 2.6 in r²SCAN+rVV10, 3.4 in PBEsol and 4.5 in the LDA. The rutile cell ends in another form in PBEsol than in r²SCAN+rVV10 and the LDA, so their values are for different structures, in which some distances differ by about 0.8 Å or more, even at one volume. Its own record lists a doubt.", "r²SCAN+rVV10": 20.9, "PBEsol": 31.1, "LDA": 19.8}]}, {"quantity": "the permittivity between fields of ±1 MV/cm along the most polarisable axis", "methods_and_checks": [{"for": ["n = 0"], "about": "DFT in VASP at 0 K, in small ordered cells, from structures that the learned potential PET-MAD proposed. Each functional has its own relaxations. Of the checks against measurements that bear on such cells, r²SCAN+rVV10 passed none and missed 1, as the members' records say."}, {"for": ["n = 1 in 16 formula units, Ti₁₅GaLiO₃₂", "n = 1 in 8 formula units, Ti₇GaLiO₁₆", "n = 2 in 8 formula units, Ti₆Ga₂Li₂O₁₆"], "about": "DFT in VASP at 0 K, in small ordered cells, from structures that the learned potential PET-MAD proposed. Each functional has its own relaxations. Of the checks against measurements that bear on such cells, r²SCAN+rVV10 passed none and missed 1, as the members' records say. A doped cell is one arrangement in one shape of cell, either of which can decide the sign of a change."}], "members": [{"member": "n = 0", "note": "Its own record lists a doubt.", "r²SCAN+rVV10": 304.0, "PBEsol": 415.0, "LDA": 272.0}, {"member": "n = 1 in 16 formula units, Ti₁₅GaLiO₃₂", "note": "Its own record lists a doubt.", "r²SCAN+rVV10": 137.0, "PBEsol": 165.0, "LDA": 135.0}, {"member": "n = 1 in 8 formula units, Ti₇GaLiO₁₆", "note": "As the cell repeats, its added Ga and Li atoms form endless rows of sites under 4.7 Å apart. Its own record lists a doubt.", "r²SCAN+rVV10": 134.0, "PBEsol": 157.0, "LDA": 113.0}, {"member": "n = 2 in 8 formula units, Ti₆Ga₂Li₂O₁₆", "note": "As the cell repeats, its added Ga and Li atoms form endless sheets of sites under 4.7 Å apart. The rutile cell ends in another form in PBEsol than in r²SCAN+rVV10 and the LDA, so their values are for different structures, in which some distances differ by about 0.8 Å or more, even at one volume. Its own record lists a doubt.", "r²SCAN+rVV10": 64.7, "PBEsol": 46.9, "LDA": 68.7}], "agreement": {"margin": 8.2, "all methods": {"on_each_member's_sign": {"agree": 4, "disagree": 0}, "on_each_pair's_order": {"agree": 5, "disagree": 0, "too_close_to_tell": 1}}, "PBEsol against r²SCAN+rVV10": {"on_each_member's_sign": {"agree": 4, "disagree": 0}, "on_each_pair's_order": {"agree": 5, "disagree": 0, "too_close_to_tell": 1}, "mean_difference": 36.0, "mean_absolute_difference_as_percent_of_the_mean_size": 28.1, "mean_absolute_difference_in_changes_between_members_as_percent_of_their_mean_size": 54.3}, "LDA against r²SCAN+rVV10": {"on_each_member's_sign": {"agree": 4, "disagree": 0}, "on_each_pair's_order": {"agree": 5, "disagree": 0, "too_close_to_tell": 1}, "mean_difference": -12.8, "mean_absolute_difference_as_percent_of_the_mean_size": 9.2, "mean_absolute_difference_in_changes_between_members_as_percent_of_their_mean_size": 17.6}}}, {"quantity": "the gap, in eV", "methods_and_checks": [{"for": ["n = 0"], "about": "DFT in VASP at 0 K, in small ordered cells, from structures that the learned potential PET-MAD proposed. Each functional has its own relaxations, but for the hybrids and any G₀W₀, which are on the r²SCAN+rVV10 structures. Of the checks against measurements that bear on such cells, HSE06 passed 1 and missed none, as the members' records say."}, {"for": ["n = 1 in 16 formula units, Ti₁₅GaLiO₃₂", "n = 1 in 8 formula units, Ti₇GaLiO₁₆", "n = 2 in 8 formula units, Ti₆Ga₂Li₂O₁₆"], "about": "DFT in VASP at 0 K, in small ordered cells, from structures that the learned potential PET-MAD proposed. Each functional has its own relaxations, but for the hybrids and any G₀W₀, which are on the r²SCAN+rVV10 structures. Of the checks against measurements that bear on such cells, HSE06 passed 1 and missed none, as the members' records say. A doped cell is one arrangement in one shape of cell, either of which can decide the sign of a change."}], "members": [{"member": "n = 0", "note": "Its own record lists a doubt.", "r²SCAN+rVV10": 2.21, "PBEsol": 1.87, "LDA": 1.84, "HSE06": 3.4, "dielectric-dependent hybrid": 3.0, "G₀W₀": 3.56}, {"member": "n = 1 in 16 formula units, Ti₁₅GaLiO₃₂", "note": "Its own record lists a doubt.", "r²SCAN+rVV10": 2.33, "PBEsol": 1.99, "LDA": 1.94, "HSE06": 3.52, "dielectric-dependent hybrid": 3.24}, {"member": "n = 1 in 8 formula units, Ti₇GaLiO₁₆", "note": "As the cell repeats, its added Ga and Li atoms form endless rows of sites under 4.7 Å apart. Its own record lists a doubt.", "r²SCAN+rVV10": 2.48, "PBEsol": 2.11, "LDA": 2.09, "HSE06": 3.69, "dielectric-dependent hybrid": 3.43}, {"member": "n = 2 in 8 formula units, Ti₆Ga₂Li₂O₁₆", "note": "As the cell repeats, its added Ga and Li atoms form endless sheets of sites under 4.7 Å apart. The rutile cell ends in another form in PBEsol than in r²SCAN+rVV10 and the LDA, so their values are for different structures, in which some distances differ by about 0.8 Å or more, even at one volume. Its own record lists a doubt.", "r²SCAN+rVV10": 2.69, "PBEsol": 2.64, "LDA": 2.24, "HSE06": 3.91, "dielectric-dependent hybrid": 3.83}], "agreement": {"margin": 0.02, "all methods": {"on_each_member's_sign": {"agree": 4, "disagree": 0}, "on_each_pair's_order": {"agree": 6, "disagree": 0}}, "PBEsol against r²SCAN+rVV10": {"on_each_member's_sign": {"agree": 4, "disagree": 0}, "on_each_pair's_order": {"agree": 6, "disagree": 0}, "mean_difference": -0.275, "mean_absolute_difference_as_percent_of_the_mean_size": 11.3, "mean_absolute_difference_in_changes_between_members_as_percent_of_their_mean_size": 60.4}, "LDA against r²SCAN+rVV10": {"on_each_member's_sign": {"agree": 4, "disagree": 0}, "on_each_pair's_order": {"agree": 6, "disagree": 0}, "mean_difference": -0.4, "mean_absolute_difference_as_percent_of_the_mean_size": 16.5, "mean_absolute_difference_in_changes_between_members_as_percent_of_their_mean_size": 15.1}, "HSE06 against r²SCAN+rVV10": {"on_each_member's_sign": {"agree": 4, "disagree": 0}, "on_each_pair's_order": {"agree": 6, "disagree": 0}, "mean_difference": 1.2, "mean_absolute_difference_as_percent_of_the_mean_size": 49.5, "mean_absolute_difference_in_changes_between_members_as_percent_of_their_mean_size": 6.9}, "dielectric-dependent hybrid against r²SCAN+rVV10": {"on_each_member's_sign": {"agree": 4, "disagree": 0}, "on_each_pair's_order": {"agree": 6, "disagree": 0}, "mean_difference": 0.948, "mean_absolute_difference_as_percent_of_the_mean_size": 39.0, "mean_absolute_difference_in_changes_between_members_as_percent_of_their_mean_size": 68.6}}}]}